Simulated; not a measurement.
{"formula": "Ni2AuGa2", "space_group": "P4/mbm", "property": "Mössbauer parameters", "of": {"nucleus": "197Au"}, "method": {"name": "r²SCAN", "program": "dft", "known_error": "Those of linear gold(I) were 11 to 38% too small, and those of square-planar gold(III) up to 1.9 mm/s off, most of all where the measured one is near zero."}, "notes": ["Spin–orbit coupling is left out, which can move the gradients at and beside Au. In our tests it moved some heavy elements' by next to nothing, and Bi's in Bi₂Se₃ by over half."], "structure": {"cell": {"a": 6.931, "c": 2.767}, "sites": [["Ni", "4g", 0.1331, 0.6331, 0], ["Au", "2a", 0, 0, 0], ["Ga", "4h", 0.3374, 0.8374, 0.5]], "relaxed_in": "r²SCAN", "starting_structure": "a calculated one from the Alexandria database"}, "values": {"sites": {"Au": {"isomer_shift_mm_per_s": null, "quadrupole_splitting_mm_per_s": 0.5, "Vzz_1e21_V_per_m2": 4.68, "asymmetry": 0, "Vzz_axis": "along c (towards a neighbouring Au)"}}}, "ground_state": {"method": "r²SCAN", "program": "dft", "energy_above_hull_meV_per_atom": 66, "magnetic_order": "none"}, "notes_on_the_results": {"notes": ["The parameters are for atoms at rest. Velocities are for the γ ray of 77.3 keV. The splitting has the sign of eQVzz, for the ground level's tabulated quadrupole moment Q of +547 mb (Stone, IAEA, INDC(NDS)-0833, 2021).", "At Au the isomer shift comes out as +1.10 mm/s.", "By Löwdin's projections in the DFT code, Au's d orbitals hold 9.64 electrons, and dxy + dx²−y² − (dxz + dyz)/2 − dz² is −0.04, with z along the axis of Vzz. These counts move charge from anions to cations, so they compare only between sites with like neighbours, and to about 0.03 electron. A positive imbalance makes Vzz more positive, but uneven p orbitals, which aren't counted, often outweigh it.", "The isomer shift is against a source in Pt, from the density at the nucleus by a straight line that is fitted to the measured shifts of 12 sites. It misses those by nearly a fifth of their range, so the shift isn't given as a value."]}, "run_times": {"this_property": ["r²SCAN single point with electric field gradients (10 atoms, 2,940 k-points): 2.5 min on 4 vCPUs (Intel Xeon).", "r²SCAN single point with electric field gradients on a coarser k-mesh as a check (10 atoms, 1,372 k-points): 20 s on 4 vCPUs (Intel Xeon).", "r²SCAN single point (10 atoms, 648 k-points): 32 s on 4 vCPUs (AMD EPYC).", "Together these used 13 vCPU-minutes."]}}